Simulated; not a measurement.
{"formula": "MgF2", "space_group": "P4_2/mnm", "property": "a dopant's or impurity's charge states, levels and formation energy", "of": {"defect": "Ni on Mg's site"}, "series": ["Guests on Mg's site in MgF2 (P4_2/mnm)", "Ni on Mg's site in different crystals"], "results": {"r²SCAN": {"method": {"name": "r²SCAN supercell at one k-point, searched from several starting structures in PBEsol, corrected for its size, and set against HSE06's band edges", "program": "VASP 6.6.1 for the supercells and the alignment of the band edges, and our DFT code for the host's permittivities, gap in HSE06 and competing phases, with our own scripts for the search, the relaxations and the size correction", "known_error": "As it's run here, against 45 measured levels of 3d metals on a site (19 in Si or Ge), this method was 0.21 eV off on average, or 17% of the gap (101% at worst), and mostly too high, where guessing mid-gap is 24% off. Any that it didn't find in the gap (8) count as at its edge. That missed our pass mark, since it often mistook the change from one guest to another. As it's run here, 30 levels of 3d metals were 0.19 eV from measured ones on average, or 22% of their mean depth, and mostly too high. Any that it didn't find in the gap (1) count as at its edge. The tests of the method as it's run here weren't blind: the calculation, and our rules for which values count, were refined after results on those cases had been seen, though nothing was fitted to them. With earlier builds and no larger supercell, a blind test passed our mark on 28 levels of Ti to Cu, nearly all in tetrahedral semiconductors, whose depths were 0.18 eV from measured ones on average (21% of the mean depth), though both in gaps of over 3.5 eV were 0.8 eV too high. Formation energies were checked only for 8 interstitial 3d metals in Si, and were 0.43 eV (16%) from measured ones on average, and mostly too low.", "formation_energies": "They are VASP's, and aren't shifted to our DFT code's, since no repeat in that code gave one. Only one of the host's elements is set by our DFT code's formation energy of the host. VASP's PAW files here are lighter, and on 247 binary compounds such files' formation energies differed from our DFT code's by 2% on average, but by up to 0.6 eV an ion in oxides."}, "values": {"stable_charges": null, "transition_levels": null, "formation_energy_with_fermi_level_at_valence_band_top_eV": null, "formation_energy_with_fermi_level_in_mid_gap_eV": null}}, "HSE06": {"method": {"name": "HSE06 supercell at one k-point, with the atoms relaxed from where r²SCAN left them after a search in PBEsol, and corrected for its size", "program": "Our DFT code, after the semilocal runs in VASP 6.6.1, with our own scripts for the search, the relaxations and the size correction", "known_error": "As it's run here, against 45 measured levels of 3d metals on a site (19 in Si or Ge), this method was 0.18 eV off on average, or 16% of the gap (101% at worst), where guessing mid-gap is 24% off. Any that it didn't find in the gap (7) count as at its edge. That missed our pass mark, since it often mistook the change from one guest to another. As it's run here, 30 levels of 3d metals were 0.18 eV from measured ones on average, or 21% of their mean depth. Any that it didn't find in the gap (5) count as at its edge. The tests of the method as it's run here weren't blind: the calculation, and our rules for which values count, were refined after results on those cases had been seen, though nothing was fitted to them."}, "values": {"stable_charges": null, "transition_levels": null}}, "DD-RSH-CAM": {"method": {"name": "DD-RSH-CAM supercell at one k-point, with the atoms relaxed from where r²SCAN left them after a search in PBEsol, and corrected for its size", "program": "Our DFT code, after the semilocal runs in VASP 6.6.1, with our own scripts for the search, the relaxations and the size correction", "known_error": "As it's run here, against 42 measured levels of 3d metals on a site (19 in Si or Ge), this method was 0.23 eV off on average, or 19% of the gap (89% at worst), where guessing mid-gap is 24% off. Any that it didn't find in the gap (7) count as at its edge. That missed our pass mark, since it often mistook the change from one guest to another. It gave no value for 3 more. As it's run here, 27 levels of 3d metals were 0.44 eV from measured ones on average, or 51% of their mean depth. We count that as a miss. Any that it didn't find in the gap (7) count as at its edge. It gave no value for 3 more, which may be the harder ones. The tests of the method as it's run here weren't blind: the calculation, and our rules for which values count, were refined after results on those cases had been seen, though nothing was fitted to them."}, "values": {"stable_charges": null, "transition_levels": null}}}, "agreement": "No functional gave this defect settled charges or levels, so there are none to compare.", "explaining_quantities": {"about": "These are for the first supercell, and the charges that came out stable, except those whose energy is only an estimate. Each functional relaxes from the last one's structure, and stops once it's predicted to gain under 8 meV more (16 in r²SCAN, after its first step), so distances may be a few hundredths of an Å off its own minimum, or still the last one's. One k-point can split bonds that should be equal, by as much as 6% for a soft centre in a narrow gap, and so a splitting of that size doesn't show a real distortion. A guest's move off its site may be false too. Orbitals are Kohn–Sham ones at the supercell's one k-point, which misses the band edges, and count from that functional's own valence-band top with no correction for the cell's charge, so they aren't transition levels. The nearest atoms needn't all be bonded.", "host_band_edges_on_r²SCAN's_structure_with_the_mean_potentials_aligned": {"r²SCAN": {"valence_band_top_eV": 0.0, "conduction_band_bottom_eV": 8.05}, "HSE06": {"valence_band_top_eV": -1.13, "conduction_band_bottom_eV": 8.34}}, "r²SCAN": {"moments_and_shares": "within VASP's atomic spheres", "nearest_atoms_of_the_replaced_atom_Å": {"F": [1.98, 1.98, 1.99, 1.99, 1.99, 1.99]}, "by_charge": {"+2": {"is_settled": false, "no_atom_moved_in_this_functional": true, "nearest_atoms_Å": {"F": [1.81, 1.81, 1.81, 1.81, 1.81, 1.81]}, "guest_off_its_site_Å": 0.01, "largest_move_of_a_host_atom_Å": 0.19, "the_cell's_moment_μB": 0, "highest_filled_orbital": {"eV": -0.22, "percent_on_the_guest": 0}, "lowest_empty_orbital": {"eV": 0.44, "percent_on_the_guest": 59}}, "+1": {"is_settled": false, "no_atom_moved_in_this_functional": true, "nearest_atoms_Å": {"F": [1.9, 1.9, 1.93, 1.93, 1.93, 1.93]}, "guest_off_its_site_Å": 0.0, "largest_move_of_a_host_atom_Å": 0.08, "the_cell's_moment_μB": 3, "moment_on_the_guest_μB": 2.19, "highest_filled_orbital": {"eV": -0.18, "percent_on_the_guest": 0}, "lowest_empty_orbital": {"eV": 0.42, "percent_on_the_guest": 79}}, "0": {"is_settled": false, "nearest_atoms_Å": {"F": [2.0, 2.0, 2.02, 2.02, 2.02, 2.02]}, "guest_off_its_site_Å": 0.0, "largest_move_of_a_host_atom_Å": 0.03, "the_cell's_moment_μB": 2, "moment_on_the_guest_μB": 1.77, "highest_filled_orbital": {"eV": 2.16, "percent_on_the_guest": 92}, "lowest_empty_orbital": {"eV": 5.74, "percent_on_the_guest": 90}}, "-1": {"is_settled": false, "nearest_atoms_Å": {"F": [2.04, 2.04, 2.11, 2.11, 2.38, 2.38]}, "guest_off_its_site_Å": 0.0, "largest_move_of_a_host_atom_Å": 0.39, "the_cell's_moment_μB": 1, "moment_on_the_guest_μB": 1.0, "highest_filled_orbital": {"eV": 7.77, "percent_on_the_guest": 95}, "lowest_empty_orbital": {"eV": 8.71, "percent_on_the_guest": 10}}}}, "HSE06": {"moments_and_shares": "Hirshfeld's and Voronoi's, in our DFT code", "nearest_atoms_of_the_replaced_atom_Å": {"F": [1.98, 1.98, 1.99, 1.99, 1.99, 1.99]}, "by_charge": {"+1": {"is_settled": false, "nearest_atoms_Å": {"F": [1.87, 1.87, 1.9, 1.9, 1.9, 1.9]}, "guest_off_its_site_Å": 0.0, "largest_move_of_a_host_atom_Å": 0.11, "the_cell's_moment_μB": 3, "moment_on_the_guest_μB": 2.34, "highest_filled_orbital": {"eV": -0.18, "percent_on_the_guest": 0}, "lowest_empty_orbital": {"eV": 2.97, "percent_on_the_guest": 84}}, "0": {"is_settled": false, "no_atom_moved_in_this_functional": true, "nearest_atoms_Å": {"F": [2.0, 2.0, 2.02, 2.02, 2.02, 2.02]}, "guest_off_its_site_Å": 0.0, "largest_move_of_a_host_atom_Å": 0.03, "the_cell's_moment_μB": 2, "moment_on_the_guest_μB": 1.79, "highest_filled_orbital": {"eV": 1.59, "percent_on_the_guest": 84}, "lowest_empty_orbital": {"eV": 8.35, "percent_on_the_guest": 87}}, "-1": {"is_settled": false, "nearest_atoms_Å": {"F": [2.05, 2.05, 2.12, 2.12, 2.36, 2.36]}, "guest_off_its_site_Å": 0.0, "largest_move_of_a_host_atom_Å": 0.37, "the_cell's_moment_μB": 1, "moment_on_the_guest_μB": 0.95, "highest_filled_orbital": {"eV": 7.35, "percent_on_the_guest": 91}, "lowest_empty_orbital": {"eV": 10.13, "percent_on_the_guest": 3}}}}, "DD-RSH-CAM": {"moments_and_shares": "Hirshfeld's and Voronoi's, in our DFT code", "nearest_atoms_of_the_replaced_atom_Å": {"F": [1.99, 1.99, 1.99, 1.99, 1.99, 1.99]}, "by_charge": {"+2": {"is_settled": false, "nearest_atoms_Å": {"F": [1.73, 1.73, 1.73, 1.73, 1.73, 1.73]}, "guest_off_its_site_Å": 0.01, "largest_move_of_a_host_atom_Å": 0.27, "the_cell's_moment_μB": 0, "highest_filled_orbital": {"eV": -0.21, "percent_on_the_guest": 0}, "lowest_empty_orbital": {"eV": 8.32, "percent_on_the_guest": 64}}, "+1": {"is_settled": false, "nearest_atoms_Å": {"F": [1.88, 1.88, 1.89, 1.89, 1.89, 1.89]}, "guest_off_its_site_Å": 0.0, "largest_move_of_a_host_atom_Å": 0.11, "the_cell's_moment_μB": 3, "moment_on_the_guest_μB": 2.63, "highest_filled_orbital": {"eV": -0.17, "percent_on_the_guest": 0}, "lowest_empty_orbital": {"eV": 10.26, "percent_on_the_guest": 89}}, "0": {"is_settled": false, "no_atom_moved_in_this_functional": true, "nearest_atoms_Å": {"F": [2.01, 2.01, 2.01, 2.01, 2.01, 2.01]}, "guest_off_its_site_Å": 0.0, "largest_move_of_a_host_atom_Å": 0.03, "the_cell's_moment_μB": 2, "moment_on_the_guest_μB": 1.87, "highest_filled_orbital": {"eV": 0.55, "percent_on_the_guest": 68}, "lowest_empty_orbital": {"eV": 14.77, "percent_on_the_guest": 3}}, "-1": {"is_settled": false, "nearest_atoms_Å": {"F": [2.1, 2.1, 2.16, 2.16, 2.34, 2.34]}, "guest_off_its_site_Å": 0.0, "largest_move_of_a_host_atom_Å": 0.36, "the_cell's_moment_μB": 1, "moment_on_the_guest_μB": 0.97, "highest_filled_orbital": {"eV": 7.46, "percent_on_the_guest": 92}, "lowest_empty_orbital": {"eV": 14.92, "percent_on_the_guest": 3}}}}}, "structure": {"host": {"relaxed_in": "r²SCAN", "relaxed_by": "our DFT code", "cell": {"a": 4.619, "c": 3.045}, "sites": [["Mg", "2a", 0, 0, 0], ["F", "4f", 0.303, 0.303, 0]], "starting_structure": "a measured one from the Crystallography Open Database"}, "defect_in_r²SCAN": {"supercell_vectors_Å": [[9.239, 0.0, -3.045], [0.0, 4.619, -9.134], [4.619, 9.239, 0.0]], "the_16_nearest_atoms_from_the_guest_by_charge_Å": {"+2, not settled": [["F", 1.28, 1.28, 0.01], ["F", -0.85, 0.85, 1.35], ["F", -0.85, 0.85, -1.35], ["F", -1.28, -1.28, 0.0], ["F", 0.85, -0.85, -1.36], ["F", 0.85, -0.86, 1.35], ["Mg", 0.0, 0.0, 3.12], ["Mg", 0.01, 0.0, -3.13], ["F", -1.39, 3.22, 0.0], ["F", 1.4, -3.21, -0.01], ["F", 3.23, -1.4, -0.02], ["F", -3.22, 1.41, 0.0], ["F", 1.38, 1.38, 3.0], ["F", -1.38, -1.37, -3.02], ["F", -1.39, -1.38, 3.02], ["F", 1.4, 1.38, -3.03]], "+1, not settled": [["F", 1.34, 1.34, 0.0], ["F", -1.34, -1.34, 0.0], ["F", 0.89, -0.89, 1.47], ["F", -0.89, 0.89, 1.47], ["F", 0.89, -0.89, -1.47], ["F", -0.89, 0.89, -1.47], ["Mg", 0.0, 0.0, 3.08], ["Mg", 0.0, 0.0, -3.08], ["F", 1.39, -3.21, 0.0], ["F", -1.39, 3.21, 0.0], ["F", -3.22, 1.4, 0.01], ["F", 3.22, -1.4, -0.01], ["F", 1.39, 1.39, 3.03], ["F", -1.39, -1.39, -3.03], ["F", -1.4, -1.39, 3.03], ["F", 1.4, 1.39, -3.04]], "0, not settled": [["F", -1.41, -1.41, 0.0], ["F", 1.41, 1.41, 0.0], ["F", -0.92, 0.92, -1.55], ["F", 0.92, -0.92, -1.55], ["F", 0.92, -0.92, 1.55], ["F", -0.92, 0.92, 1.55], ["Mg", 0.0, 0.0, -3.05], ["Mg", 0.0, 0.0, 3.05], ["F", -1.4, 3.22, 0.0], ["F", -3.22, 1.4, 0.0], ["F", 1.4, -3.22, 0.0], ["F", 3.22, -1.4, 0.0], ["Mg", -2.31, 2.32, -1.52], ["Mg", -2.31, -2.31, -1.53], ["Mg", -2.31, -2.31, 1.53], ["Mg", -2.31, 2.32, 1.52]], "-1, not settled": [["F", 1.44, 1.44, 0.0], ["F", -1.44, -1.44, 0.0], ["F", -0.93, 0.93, -1.65], ["F", 0.93, -0.93, 1.65], ["F", 1.04, -1.04, -1.87], ["F", -1.04, 1.04, 1.87], ["Mg", 0.01, -0.01, -3.06], ["Mg", -0.01, 0.01, 3.06], ["F", -3.23, 1.42, 0.01], ["F", 3.23, -1.42, -0.01], ["F", -1.42, 3.24, 0.01], ["F", 1.42, -3.24, -0.01], ["Mg", -2.29, 2.29, -1.51], ["Mg", 2.29, -2.29, 1.51], ["Mg", -2.29, -2.3, -1.52], ["Mg", 2.29, 2.3, 1.52]]}}}, "notes": {"on all the methods": ["Charges from +2 to −2 were calculated, in a supercell of 78 atoms whose images lie 9.7 Å apart. There, at one mean-value k-point, away from Γ, VASP relaxed 32 defect structures with PBEsol, and then, with r²SCAN, the best at each charge that the defect held. A relaxation stops, often at its first step in the second functional, once it is predicted to gain under 4 meV more in the first or 8 meV in the second (16 after its first step), and that gain is counted. One that runs out of steps may have up to 50 meV left. The size correction (after Kumagai and Oba) uses a static permittivity of 4.6 to 5.4 by axis.", "An electron that might trap itself beside it wasn't sought.", "Only the nearest neighbours are listed, so longer bonds may be left out.", "Every value leaves out spin–orbit coupling, which in r²SCAN hardly changes the host's gap.", "The host was relaxed with its symmetry kept. On a coarser k-mesh that both codes took, VASP's gap with the supercell's PAW files differs from our DFT code's in HSE06 by −0.035 eV (−0.4%), and in DD-RSH-CAM by −0.087 eV (−0.6%). The conduction-band bottom is set by our DFT code's gap, so depths below it from VASP's cells would change by as much against VASP's own.", "DD-RSH-CAM's share of exact exchange comes from the electronic permittivity in r²SCAN, and wasn't made self-consistent. Fitted to the screening in the random-phase approximation on r²SCAN's bands, its inverse range is 1.53 Å⁻¹.", "The search can miss a lower structure. In the quickest 59 settled defects of a random sample, twelve further random starting structures at each charge that they held lowered the least energy at some Fermi level by over 0.1 eV in 8, in r²SCAN's first supercell, and by up to 1.3 eV (26% of that gap). This record's search had no such random structures.", "To scale any error here, 0.1 eV is 1.1% of this crystal's gap in HSE06. The tests and other runs of ours that the methods' notes cite mostly used earlier builds of the programs."], "on r²SCAN": ["The band edges are HSE06's, by our DFT code, 9.5 eV apart, with the top placed by VASP. Aligned by the mean electrostatic potential, HSE06's valence-band top lies 1.13 eV below r²SCAN's, and its conduction-band bottom 0.29 eV above r²SCAN's, whose gap is 8.05 eV with the supercell's settings. Unless it is said below, a deep level stays put while those edges move, so its depth changes by that edge's shift.", "The defect's levels aren't settled, since at a charge of −1 a run didn't finish or didn't settle.", "The study goes on without counting those runs of the defect, so none of the numbers below is settled. As the Fermi level rises through the gap, the defect's charge goes from +2 to +1, then 0, then −1. (+2/+1) lies 0.51 eV above the valence-band top and 8.95 eV below the conduction-band bottom. (+1/0) lies 1.92 eV above the valence-band top and 7.55 eV below the conduction-band bottom. (0/−1) lies 8.33 eV above the valence-band top and 1.13 eV below the conduction-band bottom.", "At a charge of 0, with two unpaired electrons and 90% of the atoms' spin on one Ni, it has 6 F at 2.01 Å, where Mg had 6 F at 1.99 Å. At a charge of −1, with one unpaired electron and 94% of the atoms' spin on one Ni, it has 6 F at 2.04 to 2.38 Å, where Mg had 6 F at 1.99 Å. At a charge of +1, with three unpaired electrons and 74% of the atoms' spin on one Ni, it has 6 F at 1.90 to 1.93 Å, where Mg had 6 F at 1.99 Å. At a charge of +2, it has 6 F at 1.81 Å, where Mg had 6 F at 1.99 Å.", "Formation energy, not settled: 0.21 eV with the Fermi level in mid-gap (−2.22 eV at the valence-band top and −0.92 eV at the conduction-band bottom), under the conditions of growth that favour the defect most, with chemical potentials, counted from the elements at 0 K, of 0.00 eV for Ni and −4.65 eV for Mg, in equilibrium with solid NiF₂ from the Materials Project. Where the energy is below zero, the defect would form until it had moved the Fermi level.", "At a charge of +1 the defect can capture an electron from the conduction-band bottom, which frees 7.55 eV. Its luminescence isn't settled, since its levels aren't, so these numbers are only for information. The atoms then move, by 1.4 amu^½ Å in mass-weighted distance, and give 1.38 eV to phonons, so the emission peaks at 6.18 eV. Of that relaxation, 0.66 eV is the correction for the cell's size, mostly for the ions' polarisation beyond it. The motion and its forces are only those within the cell. By the forces that set off that motion, the phonons' mean energy is 66 meV, and so the Huang–Rhys factor is 21. That makes the band 0.71 eV wide at half its height in the cold, and 0.77 eV at 300 K. The two states' parabolas cross 6.9 eV up, which is the classical barrier to capture without light. Any error in HSE06's gap passes into these energies.", "At a charge of +2, −1 and −2 at least one starting structure didn't settle, or moved atoms too far out for this cell, and is left out. Where Ni has a partly filled d or f shell, its levels are less sure, since r²SCAN misplaces such a shell. The spin isn't settled, since with one unpaired electron the charge of +1 lies only about 0.01 eV higher than with three.", "The chemical potentials rest on energies at 0 K in r²SCAN, by our DFT code, of the elements, the host and any competing phases, each relaxed within its symmetry and searched for lower magnetic states in small cells. Those phases were picked from lists of known and predicted crystals by earlier calculations and learned potentials' estimates, so one may have been missed. Unmeasured cells that seem to be only the host with a little of the guest weren't counted.", "The formation energy depends only on the difference between the two chemical potentials, and other pairs may give the same."], "on HSE06": ["The defect's levels aren't settled, since at a charge of −1 a run didn't finish or didn't settle. The study goes on without counting those runs of the defect, so none of the numbers below is settled.", "Our DFT code then relaxed the perfect cell and six of the defect's structures in HSE06, on the same lattice. The perfect cell's atoms hardly moved. The valence-band top and the gap of 9.47 eV are HSE06's by our DFT code for the crystal's own cell, whose atoms were relaxed likewise, but on a k-mesh and with its symmetry kept. That hardly changed the gap.", "At each structure's end our DFT code searched for a lower electronic state, with the net spin free. The atoms were held in that search, so it can miss a state that is lower only once they have moved. At a charge of −2 the state that counts is that search's, with opposed moments and no net spin, and lies 0.03 eV below the state with no net spin from which the search began, which is part of its gain on relaxing.", "As the Fermi level rises through the gap, the defect's charge goes from +1 to 0, then −1. (+1/0) lies 1.78 eV above the valence-band top and 7.69 eV below the conduction-band bottom. (0/−1) lies 8.26 eV above the valence-band top and 1.20 eV below the conduction-band bottom.", "Counting from the valence-band top, the study from r²SCAN's energies, in the same gap, has (+2/+1) at 0.51 eV; (+1/0) at 1.92 eV; (0/−1) at 8.33 eV.", "At a charge of 0, with two unpaired electrons and 90% of the atoms' spin on one Ni, it has 6 F at 2.01 Å, where Mg had 6 F at 1.99 Å. At a charge of +1, with three unpaired electrons and 78% of the atoms' spin on one Ni, it has 6 F at 1.87 to 1.90 Å, where Mg had 6 F at 1.99 Å. At a charge of −1, with one unpaired electron and 93% of the atoms' spin on one Ni, it has 6 F at 2.05 to 2.36 Å, where Mg had 6 F at 1.99 Å.", "The defect's own relaxation in HSE06 gained 0.09 eV at +2, 0.02 eV at +1, 0.00 eV at 0, 0.01 eV at −1 and 0.05 eV at −2.", "At a charge of +1 the defect can capture an electron from the conduction-band bottom, which frees 7.69 eV. Its luminescence isn't settled, since its levels aren't, so these numbers are only for information. The atoms then move, by 1.6 amu^½ Å in mass-weighted distance, and give 1.72 eV to phonons, so the emission peaks at 5.97 eV. Of that relaxation, 0.67 eV is the correction for the cell's size, mostly for the ions' polarisation beyond it. The motion and its forces are only those within the cell. By the forces that set off that motion, the phonons' mean energy is 68 meV, and so the Huang–Rhys factor is 25. That makes the band 0.81 eV wide at half its height in the cold, and 0.87 eV at 300 K. The two states' parabolas cross 5.2 eV up, which is the classical barrier to capture without light. Any error in HSE06's gap passes into these energies.", "At a charge of +2, −1 and −2 at least one starting structure didn't settle, or moved atoms too far out for this cell, and is left out. Where Ni has a partly filled d or f shell, its levels are less sure, since its starting structures and spins come from semilocal functionals, and a hybrid too can misplace such a shell."], "on DD-RSH-CAM": ["The defect's levels aren't settled, since at a charge of −1 a run didn't finish or didn't settle. The study goes on without counting those runs of the defect, so none of the numbers below is settled.", "Our DFT code then relaxed the perfect cell and six of the defect's structures in DD-RSH-CAM, on the same lattice. The perfect cell's atoms moved by up to 0.01 Å, which gained 0.03 eV, and the defect's structures were given the same moves beforehand. The valence-band top and the gap of 14.21 eV are DD-RSH-CAM's by our DFT code for the crystal's own cell, whose atoms were relaxed likewise, but on a k-mesh and with its symmetry kept. That widened the gap by 0.01 eV. DD-RSH-CAM's share of exact exchange falls from 100% at short range to 51% at long range, which is the inverse of the crystal's electronic permittivity, and is half way between at 0.3 Å.", "At each structure's end our DFT code searched for a lower electronic state, with the net spin free. The atoms were held in that search, so it can miss a state that is lower only once they have moved. At a charge of −2 the state that counts is that search's, with opposed moments and no net spin, and lies 0.91 eV below the state with no net spin from which the search began, which is part of its gain on relaxing.", "As the Fermi level rises through the gap, the defect's charge goes from +2 to +1, then 0, then −1. (+2/+1) lies 0.27 eV above the valence-band top and 13.94 eV below the conduction-band bottom. (+1/0) lies 5.01 eV above the valence-band top and 9.21 eV below the conduction-band bottom. (0/−1) lies 12.79 eV above the valence-band top and 1.43 eV below the conduction-band bottom.", "Counting from the valence-band top, the study from r²SCAN's energies, in HSE06's gap of 9.5 eV, has (+2/+1) at 0.51 eV; (+1/0) at 1.92 eV; (0/−1) at 8.33 eV. That puts (+2/+1) 8.95 eV, (+1/0) 7.55 eV and (0/−1) 1.13 eV below HSE06's conduction-band bottom.", "At a charge of 0, with two unpaired electrons and 94% of the atoms' spin on one Ni, it has 6 F at 2.01 Å, where Mg had 6 F at 1.99 Å. At a charge of +1, with three unpaired electrons and 88% of the atoms' spin on one Ni, it has 6 F at 1.88 Å, where Mg had 6 F at 1.99 Å. At a charge of −1, with one unpaired electron and 95% of the atoms' spin on one Ni, it has 6 F at 2.10 to 2.34 Å, where Mg had 6 F at 1.99 Å. At a charge of +2, it has 6 F at 1.73 Å, where Mg had 6 F at 1.99 Å.", "The defect's own relaxation in DD-RSH-CAM gained 0.55 eV at +2, 0.10 eV at +1, 0.00 eV at 0, 0.05 eV at −1 and 1.06 eV at −2.", "At a charge of +1 the defect can capture an electron from the conduction-band bottom, which frees 9.21 eV. Its luminescence isn't settled, since its levels aren't, so these numbers are only for information. The atoms then move, by 1.7 amu^½ Å in mass-weighted distance, and give 1.91 eV to phonons, so the emission peaks at 7.30 eV. Of that relaxation, 0.69 eV is the correction for the cell's size, mostly for the ions' polarisation beyond it. The motion and its forces are only those within the cell. By the forces that set off that motion, the phonons' mean energy is 68 meV, and so the Huang–Rhys factor is 28. That makes the band 0.85 eV wide at half its height in the cold, and 0.91 eV at 300 K. The two states' parabolas cross 7.0 eV up, which is the classical barrier to capture without light. Any error in DD-RSH-CAM's gap passes into these energies.", "At a charge of +2, −1 and −2 at least one starting structure didn't settle, or moved atoms too far out for this cell, and is left out. Where Ni has a partly filled d or f shell, its levels are less sure, since its starting structures and spins come from semilocal functionals, and a hybrid too can misplace such a shell. That near the valence-band top, and at so high a charge, (+2/+1) may not lie in the gap at all, given the error of the correction for the cell's size."]}, "run_times": ["HSE06 single point, with a search for lower states, in our DFT code, 2 runs (78 atoms): 225 to 384 s each on 8 vCPUs (AMD EPYC).", "HSE06 relaxation, with a search for lower states, in our DFT code, 7 runs (78 atoms): 119 to 3,143 s each on 8 vCPUs (AMD EPYC, Intel Xeon).", "HSE06 band edges of the host in our DFT code (6 atoms): 5 s on 16 vCPUs (AMD EPYC).", "HSE06 relaxation of the host's own cell in our DFT code (6 atoms): 10 s on 8 vCPUs (AMD EPYC).", "HSE06 band edges of the host in our DFT code (6 atoms): 11 s on 8 vCPUs (AMD EPYC).", "DD-RSH-CAM single point, with a search for lower states, in our DFT code, 2 runs (78 atoms): 521 to 546 s each on 8 vCPUs (AMD EPYC).", "DD-RSH-CAM relaxation, with a search for lower states, in our DFT code, 7 runs (78 atoms): 270 to 11,951 s each on 8 vCPUs (AMD EPYC, Intel Xeon).", "DD-RSH-CAM band edges of the host in our DFT code (6 atoms): 10 s on 16 vCPUs (AMD EPYC).", "DD-RSH-CAM relaxation of the host's own cell in our DFT code (6 atoms): 80 s on 8 vCPUs (Intel Xeon).", "DD-RSH-CAM band edges of the host in our DFT code (6 atoms): 14 s on 8 vCPUs (AMD EPYC)."]}